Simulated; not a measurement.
{"material": "amorphous Sn₆₆Zn₂₇Hf₇ oxide", "family": "amorphous oxide semiconductors", "design": {"base": "Sn", "second": "Zn", "second_percent": 27, "third": "Hf", "third_percent": 7, "fourth": null, "fourth_percent": 0}, "nominal_atomic_percent": {"Hf": 2.56, "O": 63.37, "Sn": 24.18, "Zn": 9.89}, "method": "One cell of this glass, which learned potentials quenched from the melt and DFT then relaxed. One cell's values scatter about the glass's. Springs kept the hot anions from pairing. So fast a quench leaves more disorder than a real glass has, and the composition may really crystallise or unmix. VASP then calculated the cells in r²SCAN+rVV10 at one k-point, without spin. A cell counts as relaxed if no force is over 0.15 eV/Å. A learned potential proposes how the ions follow a strain or a field, and directions in which it slides are pinned. That can leave one cell's modulus a fifth too high. The moduli are Voigt's averages, an upper bound. Neighbours are counted within 1.32 times the cation's usual distance to its three nearest anions, and their means are over the cations. The mean bond length averages each kind of bond's median. The formation energy is from the elements' crystals and molecules, whose runs had their own cutoff and k-meshes, with no correction. The electrons' responses are plain r²SCAN's. ε∞ is from our DFT code, by perturbation theory on a 3×3×3 mesh, with the cells as VASP had relaxed them. The ions' part of κ is VASP's, with Born charges from a finite field at one k-point. The spectrum is VASP's, of independent electrons on a 3×3×3 mesh, with the empty bands raised by HSE06's shift. Tauc's line is fitted where α is 30,000 to 200,000 per cm, and no gap is given where it ends well below the cells' lowest transitions. The index is at 633 nm, from our DFT code's ε∞, with that spectrum's dispersion.", "check_against_measurements": {"summary": "Against measurements on dense films and bulk glasses of oxides and oxynitrides, this method's mean error, and its root-mean-square error in a change, were: density 1% low and 5% (45 cases); Young's modulus 18% low and 21% (29 cases); index 1% high and 3% (34 cases); dielectric constant κ 3% low and 37% (76 cases); Tauc gap 13% low and 23% (31 cases, and 1 with no value). Over amorphous materials of all sorts, they were 1% high and 2% for 50 bond lengths, and 1% high and 13% for 53 coordination numbers. No formation energy or thermal conductivity was compared. Those cases had ε∞ from VASP's finite field at one k-point, so the index and κ with our DFT code's ε∞ haven't been compared with measurements.", "properties": {"density": {"bar": "met", "least_change_taken_as_resolved": "12%"}, "Young's modulus": {"bar": "missed, with an error in a change of 21% (23% among films), against a bar of 11% and 64% for predicting no change", "least_change_taken_as_resolved": "26%"}, "refractive index": {"bar": "missed, with an error in a change of 4.1% among films, against a bar of 3.5% and 19% for predicting no change", "least_change_taken_as_resolved": "7%"}, "dielectric constant κ": {"bar": "missed, with an error in a change of 37% (45% among films), against a bar of 15% and 90% for predicting no change", "least_change_taken_as_resolved": "57%"}, "mean bond length": {"bar": "missed, with an error in a change of 2.7% among films, against a bar of 2% and 22% for predicting no change", "least_change_taken_as_resolved": "4%"}, "mean coordination number": {"bar": "missed, with an error in a change of 13% (15% among films), against a bar of 10% and 69% for predicting no change", "least_change_taken_as_resolved": "17%"}}}, "atoms_in_the_cell": {"Hf": 2, "O": 64, "Sn": 25, "Zn": 10}, "density_g_per_cm3": 6.638, "youngs_modulus_gpa": 130.816, "mean_coordination": 5.595, "mean_bond_length_angstrom": 2.059, "formation_energy_ev_per_atom": -1.842, "static_dielectric_constant": 16.11, "refractive_index": 2.136, "bulk_modulus_gpa": 117.307, "shear_modulus_gpa": 49.772, "electronic_dielectric_constant": 4.331, "hse06_gap_between_levels_at_gamma_ev": 2.284, "failures": [], "structure_from_the_learned_potential": {"cubic_cell_side_angstrom": 10.79, "positions_angstrom": {"Hf": [[7.633, 4.418, 8.738], [4.31, 5.034, 8.729]], "O": [[9.647, 8.014, 3.174], [8.312, 10.027, 8.391], [7.531, 8.268, 10.509], [10.573, 5.546, 6.48], [8.048, 5.006, 6.916], [9.364, 5.517, 9.378], [6.081, 0.154, 5.077], [2.809, 9.403, 7.151], [2.373, 9.295, 9.868], [2.094, 6.992, 6.461], [10.479, 5.464, 3.608], [5.512, 3.396, 0.872], [4.173, 5.755, 10.682], [8.83, 0.391, 5.891], [7.865, 8.682, 5.543], [6.384, 1.946, 3.039], [7.848, 6.089, 4.611], [4.947, 5.995, 6.423], [9.895, 0.905, 9.899], [10.428, 8.068, 5.773], [10.364, 9.059, 0.23], [3.143, 3.307, 9.646], [6.287, 5.89, 9.103], [3.363, 1.456, 2.168], [0.108, 7.581, 8.655], [0.318, 10.624, 4.239], [2.116, 5.657, 9.283], [5.054, 8.778, 10.398], [5.761, 3.586, 8.645], [8.331, 10.507, 3.267], [1.064, 1.318, 0.843], [6.264, 0.726, 8.048], [6.697, 5.976, 1.234], [1.585, 0.728, 8.868], [0.85, 2.339, 6.426], [4.158, 0.678, 10.325], [9.288, 2.089, 1.778], [9.635, 6.718, 1.016], [3.091, 4.133, 1.6], [8.193, 4.3, 2.521], [6.978, 0.878, 0.279], [5.169, 5.165, 3.669], [1.642, 7.683, 3.527], [4.11, 7.207, 8.607], [0.404, 3.46, 8.962], [3.656, 1.415, 7.415], [4.125, 7.495, 1.767], [0.207, 4.103, 1.106], [1.636, 6.96, 0.717], [8.983, 2.909, 4.749], [5.914, 3.299, 5.742], [4.487, 8.142, 4.695], [3.016, 10.589, 4.078], [8.159, 7.53, 8.074], [0.856, 2.471, 3.457], [2.481, 5.02, 4.518], [8.26, 3.1, 10.338], [5.062, 10.094, 2.492], [3.206, 4.106, 7.187], [5.619, 8.891, 7.356], [8.461, 2.481, 7.888], [1.729, 9.634, 1.803], [3.668, 2.585, 4.538], [6.869, 7.834, 2.936]], "Sn": [[8.788, 6.833, 6.311], [1.01, 6.301, 4.917], [10.065, 3.595, 2.972], [0.359, 7.956, 1.859], [9.534, 9.533, 4.518], [9.75, 2.09, 6.437], [3.275, 7.593, 10.523], [3.943, 7.786, 6.614], [7.124, 10.184, 6.745], [0.787, 10.51, 10.454], [7.337, 2.621, 1.384], [4.223, 4.363, 5.376], [3.751, 2.418, 0.485], [0.367, 5.522, 8.413], [4.895, 5.238, 1.696], [8.327, 6.386, 2.553], [9.301, 7.58, 9.913], [2.07, 2.581, 7.994], [4.674, 1.035, 3.784], [10.316, 2.654, 10.761], [6.294, 7.86, 8.956], [1.482, 0.633, 2.875], [3.365, 8.806, 3.133], [3.419, 10.63, 8.617], [7.927, 0.958, 9.287]], "Zn": [[6.154, 7.89, 1.146], [5.467, 10.491, 0.599], [1.755, 5.034, 0.388], [7.815, 1.308, 4.194], [6.683, 9.609, 3.574], [5.936, 6.832, 4.406], [2.428, 3.516, 3.313], [5.422, 2.246, 7.268], [1.031, 8.493, 7.211], [7.474, 4.219, 5.185]]}}, "structure_relaxed_by_dft": {"cubic_cell_side_angstrom": 10.776, "positions_angstrom": {"Hf": [[7.625, 4.414, 8.734], [4.303, 5.028, 8.712]], "O": [[9.633, 8.009, 3.174], [8.286, 9.99, 8.407], [7.527, 8.261, 10.509], [10.57, 5.527, 6.465], [8.045, 4.984, 6.902], [9.359, 5.509, 9.37], [6.08, 0.167, 5.086], [2.807, 9.402, 7.131], [2.375, 9.29, 9.851], [2.092, 6.987, 6.45], [10.469, 5.457, 3.598], [5.494, 3.375, 0.876], [4.171, 5.748, 10.662], [8.844, 0.37, 5.919], [7.841, 8.661, 5.54], [6.364, 1.95, 3.041], [7.848, 6.078, 4.603], [4.948, 5.99, 6.413], [9.887, 0.898, 9.867], [10.414, 8.058, 5.771], [10.349, 9.063, 0.22], [3.143, 3.304, 9.62], [6.277, 5.89, 9.079], [3.362, 1.447, 2.172], [0.116, 7.573, 8.647], [0.308, 10.618, 4.215], [2.116, 5.652, 9.28], [5.046, 8.776, 10.379], [5.759, 3.576, 8.637], [8.317, 10.496, 3.276], [1.093, 1.34, 0.814], [6.247, 0.715, 8.052], [6.69, 5.951, 1.226], [1.594, 0.719, 8.831], [0.854, 2.331, 6.4], [4.149, 0.68, 10.311], [9.279, 2.074, 1.77], [9.624, 6.716, 1.012], [3.079, 4.13, 1.593], [8.18, 4.289, 2.523], [6.972, 0.864, 0.293], [5.159, 5.159, 3.665], [1.64, 7.675, 3.516], [4.096, 7.196, 8.59], [0.402, 3.451, 8.946], [3.659, 1.415, 7.391], [4.111, 7.484, 1.761], [0.193, 4.103, 1.107], [1.623, 6.962, 0.709], [8.973, 2.898, 4.748], [5.903, 3.286, 5.72], [4.482, 8.14, 4.691], [3.006, 10.572, 4.091], [8.158, 7.513, 8.063], [0.852, 2.468, 3.453], [2.478, 5.021, 4.51], [8.24, 3.101, 10.331], [5.053, 10.079, 2.498], [3.19, 4.116, 7.173], [5.614, 8.878, 7.347], [8.445, 2.474, 7.887], [1.719, 9.638, 1.791], [3.645, 2.581, 4.538], [6.853, 7.812, 2.926]], "Sn": [[8.779, 6.816, 6.301], [1.01, 6.301, 4.904], [10.049, 3.585, 2.969], [0.353, 7.962, 1.853], [9.52, 9.52, 4.525], [9.74, 2.092, 6.437], [3.264, 7.582, 10.498], [3.937, 7.78, 6.606], [7.116, 10.166, 6.744], [0.798, 10.507, 10.424], [7.323, 2.616, 1.388], [4.214, 4.356, 5.366], [3.723, 2.415, 0.483], [0.374, 5.514, 8.397], [4.886, 5.222, 1.691], [8.317, 6.379, 2.548], [9.292, 7.576, 9.9], [2.07, 2.571, 7.969], [4.666, 1.036, 3.799], [10.303, 2.65, 10.74], [6.297, 7.86, 8.947], [1.493, 0.642, 2.874], [3.363, 8.797, 3.128], [3.442, 10.615, 8.593], [7.909, 0.951, 9.288]], "Zn": [[6.135, 7.872, 1.138], [5.454, 10.478, 0.609], [1.737, 5.033, 0.4], [7.796, 1.31, 4.197], [6.673, 9.58, 3.578], [5.931, 6.82, 4.42], [2.416, 3.522, 3.303], [5.425, 2.239, 7.25], [1.041, 8.496, 7.215], [7.458, 4.207, 5.166]]}}, "run_times": ["r²SCAN response to a field in our DFT code, 4 runs (101 atoms): 32 to 35 s each on one H100."]}